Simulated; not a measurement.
{"formula": "SiP", "space_group": "R3m", "property": "one free layer's structure and bands, and the energy to peel it off the crystal", "method": {"name": "r²SCAN+rVV10, with HSE06 for the gap that is marked so", "program": "dft", "known_error": "In our tests its exfoliation energies lay within the wide scatter of measurements for three crystals and 35% under the one measurement for a fourth, the gaps of 11 monolayers were on average a fifth narrower than tunnelling spectra give on a substrate (which itself narrows them), and the ionisation energies of three dichalcogenides were within 0.15 eV of the usual values on a substrate, so that with the narrow gaps their affinities came out 0.4 to 0.6 eV too large, while wide-gap BN's ionisation energy was 1.5 eV too small. Those tests were all without HSE06."}, "notes": ["Here k is in the reciprocal vectors of the layer's cell.", "The layer's values leave out spin–orbit coupling.", "The layer was relaxed with about 14 Å of vacuum between its images, keeping its symmetry, and wasn't tested for distortions or unstable vibrations. Its cell is converged to about 0.3% by its stress, with any steps made between relaxations in fixed cells.", "The space group and the ground state are the bulk crystal's, as are the sizes of the errors in the later notes, though their warnings about the method hold for the layer too."], "caution": "Some of these results are doubtful; see the notes after them.", "structure": {"free_layer": {"layer_group_in_its_standard_setting": "p-6m2", "cell": {"a": 3.514, "b": 3.514, "gamma": 120.0}, "columns": ["element", "x", "y", "height_Å"], "atoms": [["Si", 0.6667, 0.3333, -1.181], ["Si", 0.6667, 0.3333, 1.181], ["P", 0.0, 0.0, -2.182], ["P", 0.0, 0.0, 2.182]], "relaxed_in": "r²SCAN+rVV10"}, "bulk_crystal": {"cell": {"a": 3.514, "c": 23.07}, "sites": [["Si", "3a", 0, 0, 0], ["Si", "3a", 0, 0, 0.1024], ["P", "3a", 0, 0, 0.29], ["P", "3a", 0, 0, 0.4791]], "relaxed_in": "r²SCAN+rVV10", "starting_structure": "a calculated one from the Alexandria database"}}, "values": {"exfoliation_energy_meV_per_Å2": 16.9, "exfoliation_energy_meV_per_atom": 45, "layer_band_gap_eV": 1.67, "layer_gap_is_direct": false, "layer_least_direct_gap_eV": 2.5, "layer_valence_top_at": "a point near k = (0.08, 0.06)", "layer_conduction_bottom_at": "M", "layer_band_gap_hse06_eV": 2.11, "layer_ionisation_energy_eV": 6.2, "layer_electron_affinity_eV": 4.53, "layer_magnetic_order": "none", "layer_thickness_between_outermost_nuclei_Å": 4.36, "layer_strain_when_freed_percent": 0.0, "layer_spacing_in_the_crystal_Å": 7.69, "shortest_contact_between_layers_Å": 3.9}, "ground_state": {"method": "r²SCAN+rVV10", "program": "dft", "energy_above_hull_meV_per_atom": 0, "magnetic_order": "none"}, "notes_on_the_results": {"notes": ["Where the edges lie is less sure than the gap, since other valleys may come close.", "In HSE06, by the DFT code, at the same positions and without spin–orbit coupling, the layer's gap is 2.11 eV, indirect by 0.88 eV. The crystal's gap in HSE06 is 0.88 eV.", "The shortest contact between the crystal's layers is P–P, which may be partly a chemical bond, unlike those in the van der Waals crystals of our tests.", "The remaining notes are on the crystal's structure and ground state.", "In r²SCAN+rVV10, a gap as narrow as this crystal's is often half the real one, or less."]}, "run_times": {"this_property": ["r²SCAN+rVV10 single point, 4 runs (4 atoms): from 5 s (49 k-points, cell with vacuum) to 11 s (405 k-points) on 4 vCPUs (AMD EPYC), summing to 30 s.", "r²SCAN+rVV10 relaxation in a fixed cell, 2 runs (4 atoms, 81 k-points, cell with vacuum): 6 s (2 steps) and 8 s (5 steps) on 4 vCPUs (AMD EPYC).", "r²SCAN+rVV10 single point with band energies, 2 runs (4 atoms, 49 k-points, cell with vacuum): 9 s (bands at 40 k-points) and 10 s (bands at 54 k-points) on 4 vCPUs (AMD EPYC).", "HSE06 single point with band energies, 2 runs (4 atoms): 15 s (256 k-points, bands at 3 k-points) and 17 s (98 k-points, bands at 6 k-points, cell with vacuum) on 16 vCPUs (AMD EPYC).", "Together these used 13 vCPU-minutes."]}}